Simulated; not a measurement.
{"material": "amorphous Ga₂₇Te₅₉Se₁₄", "family": "selector and phase-change alloys", "design": {"base": "Te", "second": "Ga", "second_percent": 27, "third": "Se", "third_percent": 14, "fourth": null, "fourth_percent": 0}, "nominal_atomic_percent": {"Ga": 27.0, "Se": 14.0, "Te": 59.0}, "method": "One cell of this glass, which learned potentials quenched from the melt and DFT then relaxed. One cell's values scatter about the glass's. The melts were cooled under a load, which was chosen to bring six trial glasses near their measured densities. So fast a quench leaves more disorder than a real glass has, and the composition may really crystallise or unmix. VASP then calculated the cells in r²SCAN+rVV10 at one k-point, without spin. A cell counts as relaxed if no force is over 0.15 eV/Å. A learned potential proposes how the ions follow a strain or a field, and directions in which it slides are pinned. That can leave one cell's modulus a fifth too high. The moduli are Voigt's averages, an upper bound. Neighbours are counted within 0.4 Å of the sum of their covalent radii but not across four-membered rings, and their means are over the atoms. The mean bond length averages each kind of bond's median. The formation energy is from the elements' crystals and molecules, whose runs had their own cutoff and k-meshes, with no correction. The electrons' responses are plain r²SCAN's. The spectrum is of independent electrons on a finer mesh, with the empty bands raised by HSE06's shift. Tauc's line is fitted where α is 100,000 to 400,000 per cm. The index is at 1550 nm, from that spectrum alone. The index leaves out the defects' absorption, below the Tauc gap or under 0.25 eV in r²SCAN. A nearly gapless cell's index can be a fifth from the others'.", "check_against_measurements": {"summary": "Against measurements on chalcogenide films and glasses, this method's mean error, and its root-mean-square error in a change, were: density 3% low and 4% (32 cases, and 1 with no value); Young's modulus 14% low and 20% (32 cases); index 7% high and 11% (18 cases); dielectric constant κ 4% high and 24% (8 cases, and 2 with no value); Tauc gap 22% low and 29% (27 cases). Over amorphous materials of all sorts, they were 1% high and 2% for 50 bond lengths, and 1% high and 13% for 53 coordination numbers. Between like materials the Tauc gap did no better than predicting no change. There were too few cases to judge dielectric constant κ. No formation energy or thermal conductivity was compared.", "properties": {"density": {"bar": "met", "least_change_taken_as_resolved": "10%"}, "Young's modulus": {"bar": "missed, with an error in a change of 20%, against a bar of 13% and 44% for predicting no change", "least_change_taken_as_resolved": "22%"}, "refractive index": {"bar": "missed, with an error in a change of 11%, against a bar of 3.5% and 22% for predicting no change", "least_change_taken_as_resolved": "13%"}, "mean bond length": {"bar": "missed, with an error in a change of 2.7% among films, against a bar of 2% and 22% for predicting no change", "least_change_taken_as_resolved": "4%"}, "mean coordination number": {"bar": "missed, with an error in a change of 13% (15% among films), against a bar of 10% and 69% for predicting no change", "least_change_taken_as_resolved": "17%"}}, "failed": {"Tauc gap, between like materials": "an error in a change of 29%, against a bar of 9% and 24% for predicting no change"}}, "atoms_in_the_cell": {"Ga": 26, "Se": 14, "Te": 58}, "density_g_per_cm3": 5.312, "youngs_modulus_gpa": 21.888, "mean_coordination": 2.857, "mean_bond_length_angstrom": 2.634, "formation_energy_ev_per_atom": -0.232, "bulk_modulus_gpa": 18.291, "shear_modulus_gpa": 8.415, "failures": [], "structure_from_the_learned_potential": {"cubic_cell_side_angstrom": 14.731, "positions_angstrom": {"Ga": [[2.833, 12.358, 11.324], [2.894, 7.259, 2.383], [8.118, 1.823, 13.268], [5.476, 12.408, 5.892], [8.969, 6.935, 5.209], [6.093, 8.847, 3.888], [6.023, 13.228, 12.934], [5.819, 0.772, 7.504], [2.849, 4.253, 0.383], [7.877, 3.018, 2.456], [2.934, 1.622, 9.437], [0.891, 6.327, 5.587], [12.393, 3.655, 11.624], [13.974, 11.862, 10.527], [7.969, 3.496, 6.142], [14.452, 3.38, 0.053], [0.311, 14.21, 3.705], [8.426, 14.64, 4.833], [11.197, 9.149, 9.778], [10.998, 3.542, 0.125], [13.036, 1.706, 3.147], [11.317, 9.264, 3.561], [13.948, 7.917, 2.362], [5.273, 4.721, 12.169], [2.921, 9.337, 6.032], [11.764, 6.198, 6.468]], "Se": [[8.218, 1.198, 6.939], [11.659, 7.358, 2.182], [11.529, 5.152, 13.226], [13.344, 14.374, 2.02], [5.303, 2.012, 9.529], [5.106, 11.737, 11.356], [7.877, 7.474, 3.176], [0.798, 6.25, 3.084], [9.336, 4.723, 1.478], [10.895, 8.427, 5.823], [13.697, 4.973, 5.834], [3.997, 7.7, 4.532], [4.318, 5.42, 1.786], [12.778, 3.736, 1.813]], "Te": [[4.01, 4.825, 9.817], [1.716, 1.954, 1.183], [10.165, 4.582, 5.082], [9.538, 1.082, 2.818], [1.899, 13.691, 13.34], [6.761, 10.097, 6.105], [1.797, 3.244, 11.209], [7.957, 4.379, 12.219], [10.532, 1.172, 13.988], [13.822, 10.285, 3.63], [8.353, 8.255, 11.908], [10.597, 12.908, 8.526], [8.904, 10.304, 10.134], [0.024, 8.785, 0.009], [12.758, 3.183, 8.097], [5.906, 13.07, 8.325], [10.958, 6.488, 8.996], [2.659, 7.305, 10.022], [6.039, 13.998, 3.936], [2.821, 11.984, 5.678], [12.124, 1.131, 5.63], [6.979, 9.762, 14.604], [9.331, 10.942, 3.266], [7.511, 5.764, 14.622], [14.421, 14.336, 9.926], [0.496, 8.671, 6.601], [14.194, 14.102, 6.173], [2.73, 9.425, 0.96], [1.263, 10.325, 10.815], [13.589, 5.337, 9.885], [5.358, 10.552, 2.062], [10.439, 8.591, 13.693], [8.131, 7.131, 7.748], [12.134, 11.826, 12.348], [10.766, 2.423, 9.951], [10.255, 12.734, 5.18], [8.134, 12.164, 14.053], [4.052, 1.018, 5.565], [7.235, 4.626, 8.383], [12.568, 10.973, 8.33], [4.692, 6.869, 13.578], [0.938, 2.18, 3.802], [4.237, 13.705, 0.043], [6.42, 1.796, 0.551], [12.564, 8.439, 11.921], [3.07, 5.038, 6.301], [2.376, 13.808, 9.06], [4.753, 8.49, 11.343], [1.993, 2.544, 7.056], [2.285, 12.671, 3.057], [4.253, 2.622, 13.425], [7.448, 0.137, 11.472], [6.288, 3.895, 4.246], [13.497, 11.143, 0.924], [4.765, 9.074, 7.857], [11.311, 14.168, 11.062], [14.069, 1.887, 12.668], [0.919, 5.559, 13.979]]}}, "structure_relaxed_by_dft": {"cubic_cell_side_angstrom": 14.776, "positions_angstrom": {"Ga": [[2.954, 12.374, 11.417], [2.873, 7.287, 2.423], [8.088, 1.938, 13.278], [5.445, 12.412, 5.947], [8.941, 6.95, 5.269], [6.097, 8.827, 3.954], [6.032, 13.33, 13.038], [5.943, 0.718, 7.561], [2.846, 4.288, 0.392], [7.981, 2.98, 2.407], [3.056, 1.635, 9.507], [0.917, 6.28, 5.67], [12.522, 3.626, 11.577], [14.153, 11.867, 10.392], [7.98, 3.435, 6.154], [14.486, 3.417, 0.034], [0.314, 14.319, 3.739], [8.494, 14.631, 4.834], [11.129, 9.187, 9.657], [11.006, 3.621, 0.032], [13.071, 1.757, 3.115], [11.299, 9.27, 3.571], [13.94, 7.941, 2.418], [5.242, 4.79, 12.261], [2.933, 9.274, 6.065], [11.742, 6.208, 6.512]], "Se": [[8.327, 1.135, 6.957], [11.66, 7.344, 2.228], [11.542, 5.167, 13.086], [13.435, 14.475, 2.002], [5.474, 1.987, 9.615], [5.206, 11.692, 11.557], [7.839, 7.414, 3.227], [0.782, 6.273, 3.143], [9.377, 4.76, 1.437], [10.885, 8.431, 5.863], [13.683, 4.966, 5.815], [4.018, 7.647, 4.57], [4.343, 5.504, 1.733], [12.781, 3.78, 1.758]], "Te": [[4.006, 4.898, 9.893], [1.702, 2.001, 1.214], [10.134, 4.603, 5.113], [9.602, 0.995, 2.781], [1.948, 13.859, 13.316], [6.813, 10.127, 6.132], [1.897, 3.216, 11.294], [7.931, 4.468, 12.205], [10.508, 1.24, 13.961], [13.772, 10.352, 3.648], [8.286, 8.259, 11.764], [10.639, 12.946, 8.409], [8.858, 10.389, 10.091], [0.016, 8.784, 0.054], [12.88, 3.175, 7.925], [5.893, 13.067, 8.411], [11.007, 6.468, 9.082], [2.671, 7.351, 10.073], [6.09, 13.99, 3.996], [2.808, 11.923, 5.69], [12.151, 1.174, 5.625], [7.041, 10.028, 14.759], [9.256, 10.911, 3.334], [7.513, 5.805, 14.644], [14.612, 14.364, 9.943], [0.528, 8.595, 6.723], [14.209, 14.159, 6.177], [2.694, 9.463, 1.003], [1.39, 10.35, 10.853], [13.714, 5.315, 9.88], [5.333, 10.541, 2.134], [10.119, 8.753, 13.805], [8.136, 7.105, 7.833], [12.47, 11.717, 12.41], [10.918, 2.183, 9.876], [10.285, 12.692, 5.214], [8.127, 12.515, 14.433], [4.13, 0.96, 5.661], [7.23, 4.563, 8.399], [12.632, 10.975, 8.266], [4.699, 6.968, 13.639], [0.908, 2.278, 3.825], [4.196, 13.741, 0.089], [6.397, 1.874, 0.508], [12.338, 8.923, 12.106], [3.101, 4.976, 6.291], [2.527, 13.837, 9.132], [4.96, 8.36, 11.246], [2.084, 2.493, 7.134], [2.283, 12.756, 3.108], [4.19, 2.639, 13.418], [7.343, 0.246, 11.434], [6.326, 3.741, 4.208], [13.491, 11.152, 0.924], [4.821, 9.134, 7.877], [11.196, 14.326, 10.949], [14.075, 1.853, 12.746], [0.929, 5.585, 13.992]]}}, "run_times": ["melt and quench on a learned NEP in LAMMPS, and an anneal on PET-MAD-S 1.6, 6 runs (98 to 102 atoms): 971 to 1,168 s each on 4 vCPUs (AMD EPYC).", "r²SCAN+rVV10 relaxation in VASP, 6 runs (98 to 102 atoms): 733 to 1,400 s each on 16 vCPUs (AMD EPYC, Intel Xeon).", "r²SCAN response to a field in VASP, 2 runs (98 to 102 atoms): 4,191 to 6,660 s each on 16 vCPUs (AMD EPYC).", "r²SCAN+rVV10 force constants in VASP, 2 runs (98 to 102 atoms): 521 to 716 s each on 16 vCPUs (AMD EPYC, Intel Xeon).", "r²SCAN+rVV10 elastic constants in VASP, 6 runs (98 to 102 atoms): 864 to 1,448 s each on 16 vCPUs (AMD EPYC).", "HSE06 levels in VASP, 4 runs (98 to 102 atoms): 185 to 318 s each on 16 vCPUs (AMD EPYC, Intel Xeon).", "r²SCAN optical spectrum in VASP, 4 runs (98 to 102 atoms): 451 to 856 s each on 16 vCPUs (AMD EPYC, Intel Xeon).", "r²SCAN response to a field in VASP, with no result, 2 runs: 80 to 121 s each on 16 vCPUs (AMD EPYC, Intel Xeon)."]}